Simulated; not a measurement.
{"formula": "Mn2SiSe4", "space_group": "Pnma", "property": "electric field gradients and quadrupole couplings", "method": {"name": "r²SCAN", "program": "dft", "known_error": "In our tests on 74 crystals, none a known magnet or with a U, 83 quadrupole couplings lay typically 10% from the measured ones, but small ones can be far off, and in four salts with nearly degenerate d orbitals Fe's Mössbauer splittings were mostly 1.6 to 3 times too large."}, "notes": ["The gradients are for atoms at rest. Vzz is the tensor's principal value of largest size. A coupling is the size of eQVzz/h, for the isotope's tabulated quadrupole moment Q (Stone, IAEA, INDC(NDS)-0833, 2021). A site's number counts its element's sites in the structure's order.", "The gradients are those of the magnetic state, whose order, uneven filling of the orbitals or slight distortion can give a site a gradient or an asymmetry that the structure's symmetry forbids. Where it makes a site's atoms differ, the largest is given. An NQR line leaves out the hyperfine field of that order, which would split it.", "The remaining notes are on the crystal's structure and ground state.", "r²SCAN can choose the wrong magnetic order, or give one to a crystal that really has none."], "caution": "Some of these results are doubtful; see the notes after them.", "structure": {"cell": {"a": 13.281, "b": 7.755, "c": 6.238}, "sites": [["Mn", "4a", 0, 0, 0], ["Mn", "4c", 0.2313, 0.25, 0.4926], ["Si", "4c", 0.4114, 0.25, 0.9058], ["Se", "4c", 0.0696, 0.25, 0.7421], ["Se", "4c", 0.4077, 0.25, 0.2673], ["Se", "8d", 0.1679, 0.5191, 0.2493]], "relaxed_in": "r²SCAN", "starting_structure": "a calculated one from the Materials Project"}, "values": {"sites": {"Mn1": {"Vzz_1e21_V_per_m2": -1.02, "asymmetry": 0.85, "Vzz_axis": "at 17° to its shortest bond (to Se)", "isotope": "55Mn", "quadrupole_coupling_size_MHz": 8.11, "highest_NQR_line_MHz": 2.2}, "Mn2": {"Vzz_1e21_V_per_m2": 1.1, "asymmetry": 0.26, "Vzz_axis": "at 79° to its shortest bond (to Se)", "isotope": "55Mn", "quadrupole_coupling_size_MHz": 8.75, "highest_NQR_line_MHz": 2.59}, "Si": {"Vzz_1e21_V_per_m2": -0.59, "asymmetry": 0.25}, "Se1": {"Vzz_1e21_V_per_m2": 23.1, "asymmetry": 0.46}, "Se2": {"Vzz_1e21_V_per_m2": 27.9, "asymmetry": 0.19}, "Se3": {"Vzz_1e21_V_per_m2": 23.1, "asymmetry": 0.27}}}, "ground_state": {"method": "r²SCAN", "program": "dft", "energy_above_hull_meV_per_atom": 7, "magnetic_order": "antiferromagnetic"}, "notes_on_the_results": {"notes": ["By Löwdin's projections, Mn1's d orbitals hold 5.35 electrons, and dxy + dx²−y² − (dxz + dyz)/2 − dz² is −0.01, with z along the axis of Vzz; Mn2's d orbitals hold 5.35 electrons, and dxy + dx²−y² − (dxz + dyz)/2 − dz² is +0.02, with z along the axis of Vzz. These counts move charge from anions to cations, so they compare only between sites with like neighbours, and to about 0.03 electron. A positive imbalance makes Vzz more positive, but uneven p orbitals, which aren't counted, often outweigh it.", "Where the asymmetry is near 1, Vzz's sign and axis say little.", "The remaining notes are on the crystal's structure and ground state.", "Without a U, the gap in r²SCAN of a compound with moments on an open d shell can be several times too narrow."]}, "run_times": {"this_property": ["r²SCAN single point with electric field gradients (28 atoms, 72 k-points, spin-polarised): 85 s on 16 vCPUs (AMD EPYC).", "r²SCAN single point (28 atoms, 72 k-points, spin-polarised): 1.7 min on 16 vCPUs (AMD EPYC).", "Together these used 50 vCPU-minutes."]}}